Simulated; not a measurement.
{"formula": "ZrTi5", "space_group": "P-62m", "property": "relaxed structure and formation energy", "method": {"name": "r²SCAN", "program": "dft", "known_error": "On alloys and other crystals with few anions or none in our tests, it missed measured formation enthalpies by 0.05 eV per atom and volumes by 1.5% on average. Its competing phases and elements may have used one too. Put on one zero, their energies agreed within 0.13 meV per atom in nine of ten, but about one magnetic run in fifty ended in another state."}, "notes": ["A learned potential took the relaxation's first steps, and DFT finished it. No distortion of lower symmetry was looked for, except any that an order of spins or orbitals brings, so the crystal may be unstable against one.", "The hull is built from a list of measured and predicted phases of these elements, in the same method. Most of those were relaxed by a learned potential and then loosely by DFT, which in a few left the potential's cell as it was.", "In our tests the cohesive energies of 22 transition metals missed by 0.4 eV per atom on average, and a compound carries its elements' errors in proportion.", "The states at the Fermi level are averaged over about 0.1 eV.", "A label such as Ti1 counts that element's sites, in the structure's order.", "The formation energy is relative to ω-Zr (lower in r²SCAN than its usual form) and ω-Ti (lower in r²SCAN than its usual form)."], "values": {"formation_energy_eV_per_atom": 0.043, "energy_above_hull_meV_per_atom": 43, "cohesive_energy_eV_per_atom": 4.81, "band_gap_eV": 0.0, "states_at_fermi_level_per_eV_per_atom": 0.93, "unenhanced_sommerfeld_coefficient_mJ_per_K2_per_mol_of_atoms": 2.2, "density_g_per_cm3": 4.99, "volume_Å3_per_atom": 18.35, "magnetic_order": "none", "dimensions_of_bonding": 3, "is_polar": false, "nearest_neighbours_Å": {"Ti–Ti": 2.89, "Zr–Ti": 2.99}, "neighbours": {"Zr": "12 Ti (6 at 2.99 and 6 at 3.00 Å) [anticuboctahedron]", "Ti1": "9 Ti (6 at 2.89 and 3 at 3.00 Å) and 3 Zr at 3.00 Å [anticuboctahedron]", "Ti2": "10 Ti (4 at 2.89, 4 at 2.91 and 2 at 3.18 Å) and 2 Zr at 2.99 Å [anticuboctahedron]"}, "lowest_mixture_of_other_formulas": [{"formula": "Ti", "share_of_atoms": 0.833}, {"formula": "Zr", "share_of_atoms": 0.167}], "energy_above_that_mixture_meV_per_atom": 43}, "structure": {"cell": {"a": 5.195, "c": 4.709}, "sites": [["Zr", "1a", 0, 0, 0], ["Ti", "2c", "1/3", "2/3", 0], ["Ti", "3g", 0.3534, 0, 0.5]], "relaxed_in": "r²SCAN", "before_relaxation": {"source": "a calculated one from the Open Quantum Materials Database", "space_group": "P-62m", "cell": {"a": 5.176, "c": 4.694}, "sites": [["Zr", "1a", 0, 0, 0], ["Ti", "2c", "1/3", "2/3", 0], ["Ti", "3g", 0.3535, 0, 0.5]]}}, "notes_on_the_results": {"notes": ["Another structure of this formula, one from OQMD in space group C2/c, lies 16 meV per atom below the crystal. That structure has a formation energy of 0.028 eV per atom and 18.2 Å³ per atom, and is listed with 12 atoms in its primitive cell. On its own mesh of k-points, that structure's gap is zero in r²SCAN.", "No lower state came from starting with parallel or opposed spins."]}, "run_times": {"relaxation_and_ground_state": ["The learned potential PET-MAD, first guess at the structure, which DFT may not use (6 atoms): 12 s on 4 vCPUs (AMD EPYC).", "r²SCAN single point, 17 runs: from 7 s (6 atoms, 392 k-points, light settings) to 62 s (6 atoms, 392 k-points, spin-polarised, light settings) on 4 vCPUs (AMD EPYC), summing to 7.4 min.", "r²SCAN single point (12 atoms, 192 k-points, spin-polarised, light settings): 25 s on 16 vCPUs (AMD EPYC).", "r²SCAN relaxation (6 atoms, 392 k-points, 6 steps): 21 s on 4 vCPUs (AMD EPYC).", "r²SCAN single point with band energies (6 atoms, 576 k-points, bands at 188 k-points): 16 s on 4 vCPUs (AMD EPYC).", "Together these used 39 vCPU-minutes."]}}